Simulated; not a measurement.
{"formula": "Sr3TbRhO6", "space_group": "R-3c", "property": "lattice thermal conductivity", "of": {"temperature_K": 300}, "method": {"name": "the phonons' Boltzmann equation with three-phonon, four-phonon and isotope scattering, and wave-like tunnelling between branches, on forces from r²SCAN", "program": "Our DFT code, phono3py 4.13 and FourPhonon 1.3, with our own scripts for the force constants", "known_error": "In our test of r²SCAN near 300 K on 44 crystals that are bonded in three dimensions, it lay typically 13% above single crystals' measured values and 50% above polycrystals', and one in ten was off by a factor of 2."}, "notes": ["The crystal is taken as perfectly ordered, and any mixing of its elements on one kind of site, as in a solid solution, would usually lower the conductivity, and greatly if their masses differ widely.", "The conductivity is a mean over directions, for the perfect lattice as it is at 0 K, whether or not that survives to this temperature.", "The force constants were fitted to the forces in 64 randomly displaced supercells, with Born charges found by perturbation theory in our DFT code with r²SCAN.", "The strongest bonds set the cubic forces' share, which says little of a loosely held atom.", "The carriers' medians are weighted by the heat that each mode carries, and that of the free path needn't be the product of the other two. These medians follow whichever modes still carry the heat, so more scattering can raise them.", "Branches are counted from the lowest at each wavevector.", "The phonons' mesh has 375 wavevectors, and a listed mode's share of the heat is that of all its equivalent wavevectors together. The modes nearest Γ also stand for the longer waves that the mesh misses, so their shares, and those of the lowest frequencies, depend on the mesh.", "Tunnelling between branches is in the conductivity, and is left out of the shares of the heat and of the medians.", "The 4f levels of Tb, which scatter phonons and hold heat in a real crystal, are left out.", "Wavevectors q are in the reciprocal axes of the conventional cell.", "Our tests of these vibrations against measurement had no crystal with a partly filled 4f shell in the core.", "The remaining notes are on the crystal's structure and ground state.", "Tb is calculated as trivalent, with its 4f electrons held in the core, so their moment and levels are left out. Its PAW file is pslibrary's, regenerated with an added f projector that was set by agreement with VASP.", "Tb's filled 4f level can really lie above the anions' bands, and narrow the gap greatly.", "The gap in r²SCAN is usually too narrow, unless a real 4f level lies inside it."], "structure": {"cell": {"a": 9.785, "c": 11.35}, "sites": [["Sr", "18e", 0.3695, 0, 0.25], ["Tb", "6a", 0, 0, 0.25], ["Rh", "6b", 0, 0, 0], ["O", "36f", 0.0226, 0.1796, 0.3884]], "relaxed_in": "r²SCAN", "starting_structure": "a calculated one from the Materials Project"}, "values": {"conductivity_W_per_m_K": 5.3, "conductivity_by_axis_W_per_m_K": {"a": 4.2, "b": 4.2, "c": 7.4}, "isotopically_pure_conductivity_W_per_m_K": 5.3, "conductivity_in_100_nm_grains_W_per_m_K": 3.8, "conductivity_by_axis_within_one_100_nm_grain_W_per_m_K": {"a": 3.0, "b": 3.0, "c": 5.2}, "frequency_below_which_heat_is_carried_in_100_nm_grains_cm-1": {"50%": 81, "90%": 196}, "percent_of_heat_by_the_lowest_three_branches_in_100_nm_grains": 59, "lattice_thermal_diffusivity_mm2_per_s": 2.2, "isochoric_heat_capacity_MJ_per_m3_K": 2.42, "heat_carriers": {"median_free_path_nm": 28, "median_speed_km_per_s": 2.9, "median_lifetime_ps": 8.3, "percent_of_heat_capacity_that_carries_half_the_heat": 0.96}, "frequency_below_which_heat_is_carried_cm-1": {"50%": 66, "90%": 163}, "percent_of_heat_by_frequency_cm-1": {"0 to 25": 6, "25 to 50": 30, "50 to 75": 20, "75 to 100": 21, "100 to 125": 6, "125 to 150": 5, "150 to 175": 3, "175 to 200": 2, "200 to 225": 1, "225 to 250": 2, "over 250": 4}, "percent_of_heat_by_branch": {"1": 19, "2": 24, "3": 27, "4": 6, "5": 4, "6": 1, "7 to 66": 19}, "modes_that_carry_the_most_heat": [{"branch": 3, "at": "q = (0, 0, 1/5)", "equivalent_wavevectors": 2, "frequency_cm-1": 37, "speed_km_per_s": 6.2, "lifetime_ps": 62, "percent_of_heat": 5.2}, {"branch": 3, "at": "q = (1/5, 0, 0)", "equivalent_wavevectors": 6, "frequency_cm-1": 41, "speed_km_per_s": 5.2, "lifetime_ps": 23, "percent_of_heat": 5.2}, {"branch": 1, "at": "q = (1/5, 0, 0)", "equivalent_wavevectors": 6, "frequency_cm-1": 23, "speed_km_per_s": 2.9, "lifetime_ps": 41, "percent_of_heat": 3.0}, {"branch": 2, "at": "q = (1/5, 0, 0)", "equivalent_wavevectors": 6, "frequency_cm-1": 25, "speed_km_per_s": 3.2, "lifetime_ps": 34, "percent_of_heat": 2.9}, {"branch": 3, "at": "q = (0, 1/5, 1/5)", "equivalent_wavevectors": 6, "frequency_cm-1": 53, "speed_km_per_s": 5.4, "lifetime_ps": 14, "percent_of_heat": 2.7}, {"branch": 2, "at": "q = (0, 1/5, 1/5)", "equivalent_wavevectors": 6, "frequency_cm-1": 33, "speed_km_per_s": 3.3, "lifetime_ps": 35, "percent_of_heat": 2.7}, {"branch": 3, "at": "q = (1/5, 0, 1/5)", "equivalent_wavevectors": 6, "frequency_cm-1": 56, "speed_km_per_s": 5.5, "lifetime_ps": 12, "percent_of_heat": 2.5}, {"branch": 2, "at": "q = (1/5, 0, 1/5)", "equivalent_wavevectors": 6, "frequency_cm-1": 32, "speed_km_per_s": 3.2, "lifetime_ps": 34, "percent_of_heat": 2.5}], "heat_capacity_weighted_anharmonic_linewidth_percent_of_frequency": 1.8, "cubic_forces_at_classical_thermal_displacements_percent_of_harmonic": 15, "four_phonon_percent_of_heat_carrying_phonons_scattering": 5, "tunnelling_percent_of_conductivity": 8}, "ground_state": {"method": "r²SCAN", "program": "our DFT code", "energy_above_hull_meV_per_atom": 0, "magnetic_order_without_4f_moments": "none"}, "notes_on_the_results": {"notes": ["The conductivity would be 5% higher without four-phonon scattering, and unchanged in the relaxation-time approximation.", "Our own correction for the longest sound waves, which phono3py's mesh samples poorly, gives 12% of the conductivity.", "The grains' walls are taken to scatter every phonon. The conductivity in grains includes 0.42 W/(m K) of tunnelling, which was calculated again with the walls' scattering added to the modes' widths. The values by axis within one grain include tunnelling.", "Tunnelling isn't calculated again for the mean values without four-phonon scattering and with one isotope of each element, but is held at 0.42 W/(m K).", "By the fitted force constants, the lowest optical mode at Γ is 94 cm⁻¹, moving the atoms mostly perpendicular to c, with 64% of its kinetic energy on Tb and 27% on Sr; and the lowest mode of the waves that double the cell, at q = (1/2, 0, 1/2), is 66 cm⁻¹, moving the atoms mostly perpendicular to c, with 40% of its kinetic energy on Sr, 35% on Tb, 14% on O and 11% on Rh. A mode can be low because its atoms are heavy, so these shares needn't show which atom is held most loosely.", "A separate calculation of its harmonic spectrum, by frozen waves, found no imaginary mode at its own wavevectors."]}, "run_times": {"this_property": ["Drawing of randomly displaced supercells: 2 s on 4 vCPUs (AMD EPYC).", "Our DFT code, r²SCAN single point, 56 runs: from 11 s (110 atoms, 2 k-points) to 38 s (110 atoms, 2×2×2 k-mesh) on 16 vCPUs (AMD EPYC), summing to 17 min.", "Our DFT code, r²SCAN single point, 12 runs (66 atoms, 4 k-points): 23 to 28 s each on 4 vCPUs (AMD EPYC), summing to 5.2 min.", "Our DFT code, r²SCAN DFPT permittivity and Born charges with their ground state (22 atoms, 54 k-points, 96-point k-mesh for the field's response in a reduced basis): 2.8 min on 16 vCPUs (AMD EPYC).", "phono3py and FourPhonon, phonon Boltzmann transport with three-phonon scattering and randomly sampled four-phonon processes, after a fit of force constants to given forces (22 atoms, 375 three-phonon q-points): 6.9 min on 16 vCPUs (AMD EPYC).", "Together these used 7.5 vCPU-hours."]}}